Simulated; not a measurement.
{"formula": "Cs2CeHoSe4", "space_group": "P-3m1", "property": "effective masses", "method": {"name": "r²SCAN+rVV10 without spin–orbit coupling or phonons, as the bare bands' conductivity masses, averaged over each edge's carriers at 300 K", "program": "Our DFT code and BoltzTraP2 26.3.1", "known_error": "We have no test on magnets or on bands as narrow as its holes', whose masses depend strongly on the functional, and whose real carriers often hop as small polarons."}, "notes": ["A carrier's mass is the harmonic mean over directions.", "The distance to the next band is the least at one k-point, among the states within 0.1 eV of the edge.", "A density-of-states mass is that of one band with both spins which would hold as many carriers.", "Real 4f levels, which are left out, can lie within the gap, and then take the place of a band edge.", "The moments are held in their order, which a real crystal may have lost at 300 K. Another order, even of nearly the same energy, can halve or double a heavy mass.", "Values are capped at 50 mₑ. A heavier mass is only rough, and the interpolation's noise can make it far too light.", "The remaining notes are on the crystal's structure and ground state.", "Ho is calculated as trivalent, with its 4f electrons held in the core, so their moment and levels are left out. Its PAW file is pslibrary's, regenerated with an added f projector that was set by agreement with VASP.", "r²SCAN leaves the 4f electron of trivalent Ce at the Fermi level, which can make an insulator a metal. A partly filled 4f shell has several states in r²SCAN, and a calculation can end in one that is up to 0.1 eV per atom above the lowest.", "Beside the open 4f shell of trivalent Ce, Eu or Yb, the gap in r²SCAN+rVV10 usually opens at the 4f levels, and was 4 to 8 times too narrow in our tests on five oxides.", "r²SCAN+rVV10 can choose the wrong magnetic order, or give one to a crystal that really has none."], "caution": "Some of these results are doubtful; see the notes after them.", "values": {"electron_mass_mₑ": 0.77, "electron_masses_by_direction_mₑ": {"in the ab plane": 0.79, "along c": 0.74}, "electron_density_of_states_mass_mₑ": 0.96, "effective_density_of_conduction_states_at_300_K_per_cm3": 2.4e+19, "conduction_bottom_at": "M", "distance_to_the_next_conduction_band_of_its_spin_eV": 0.14, "distance_to_the_conduction_bottom_of_the_other_spin_eV": 0.09, "hole_mass_mₑ": 36, "hole_masses_by_direction_mₑ": {"in the ab plane": 24, "along c": "over 50"}, "hole_density_of_states_mass_mₑ": 12, "effective_density_of_valence_states_at_300_K_per_cm3": 1.1e+21, "valence_top_at": "K", "distance_to_the_next_valence_band_of_its_spin_eV": 1.59, "distance_to_the_valence_top_of_the_other_spin_eV": 1.53}, "structure": {"cell": {"a": 4.288, "c": 16.623}, "sites": [["Cs", "2d", "1/3", "2/3", 0.2544], ["Ce", "1a", 0, 0, 0], ["Ho", "1b", 0, 0, 0.5], ["Se", "2d", "1/3", "2/3", 0.5903], ["Se", "2d", "1/3", "2/3", 0.9008]], "relaxed_in": "r²SCAN+rVV10", "starting_structure": "a calculated one from the Open Quantum Materials Database"}, "ground_state": {"method": "r²SCAN+rVV10", "program": "our DFT code", "energy_above_hull_meV_per_atom": 9, "magnetic_order_without_the_4f_moments_of_Ho": "ferromagnetic", "kind_of_order_is_decided_in_this_method": false}, "notes_on_the_results": {"notes": ["Holes, whose edge lies at K: 24.2 mₑ in the ab plane and over 100000 along c, with a harmonic mean of 36.2. Their density-of-states mass, that of one band with both spins which would hold as many carriers as all their valleys do, is 12.3 mₑ. At the edge's own wavevector, the next band of its spin lies 2.25 eV lower. Among the states within 0.1 eV of the edge, that vertical distance falls to about 1.59 eV. The other spin's edge lies about 1.53 eV lower.", "HSE06 puts the valence top at Γ, so the holes' masses may differ from these.", "The gap of these bands, 0.72 eV, is well under HSE06's, 2.68, so their edges may be other states than the real ones, or have other shapes.", "The conduction band may be cerium's 4f, which r²SCAN misplaces.", "The remaining notes are on the crystal's structure and ground state.", "The magnetic order is undecided, since the lowest states are too close to rank with confidence.", "The gap depends on the order: in r²SCAN+rVV10 and on the same k-points, another state, with opposed spins and no net moment, has a gap that is 0.06 eV wider."]}, "run_times": {"this_property": ["Our DFT code, r²SCAN+rVV10 single point with band energies, 7 runs (8 atoms, 288 k-points, spin-polarised): from 2.1 min (bands at 1 k-point) to 4.7 min (bands at 320 k-points) on 16 vCPUs (Intel Xeon), summing to 23 min.", "BoltzTraP2, band interpolation and Boltzmann transport (8 atoms, 8 bands, 286 irreducible k-points): 14 s on 4 vCPUs (AMD EPYC).", "Together these used 6.1 vCPU-hours."]}}